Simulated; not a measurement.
{"formula": "Ba2CaPt7Al2", "space_group": "R-3m", "property": "relaxed structure and formation energy", "method": {"name": "r²SCAN", "program": "our DFT code", "known_error": "On alloys and other crystals with few anions or none in our tests, it missed measured formation enthalpies by 0.05 eV per atom and volumes by 1.5% on average. Its competing phases and elements may have used any of our builds. Put on one zero, their energies agreed within 0.13 meV per atom in nine of ten, but about one magnetic run in fifty ended in another state."}, "notes": ["A learned potential took the relaxation's first steps, and DFT finished it. No distortion of lower symmetry was looked for, except any that an order of spins or orbitals brings, so the crystal may be unstable against one.", "The values with spin–orbit coupling rest on a further run, with no atom moved. All the others leave it out. In our tests on six compounds, our DFT code and VASP differed by 0.01 eV per atom on average in the coupling's effect on the formation energy.", "The hull is built from a list of measured and predicted phases of these elements, in the same method. Most of those were relaxed by a learned potential and then loosely by DFT, which in a few left the potential's cell as it was.", "In our tests the cohesive energies of 22 transition metals missed by 0.4 eV per atom on average, and a compound carries its elements' errors in proportion.", "The states at the Fermi level are averaged over about 0.1 eV.", "A label such as Pt1 counts that element's sites, in the structure's order.", "The formation energy is relative to bcc Ba, fcc Ca, fcc Pt and fcc Al.", "Our list of phases has no other structure of this formula, so none was compared."], "values": {"formation_energy_eV_per_atom": -0.997, "energy_above_hull_meV_per_atom": 5, "cohesive_energy_eV_per_atom": 5.42, "band_gap_eV": 0.0, "states_at_fermi_level_per_eV_per_atom": 0.32, "unenhanced_sommerfeld_coefficient_mJ_per_K2_per_mol_of_atoms": 0.76, "density_g_per_cm3": 12.18, "volume_Å3_per_atom": 19.71, "magnetic_order": "none", "formation_energy_with_spin_orbit_eV_per_atom": -0.958, "band_gap_with_spin_orbit_eV": 0.0, "states_at_fermi_level_with_spin_orbit_per_eV_per_atom": 0.36, "dimensions_of_bonding": 3, "is_polar": false, "nearest_neighbours_Å": {"Pt–Al": 2.48, "Pt–Pt": 2.78, "Ca–Al": 3.25, "Ba–Pt": 3.31}, "neighbours": {"Ba": "12 Pt (6 at 3.31, 3 at 3.32 and 3 at 3.50 Å), 3 Ba at 3.52 Å and 1 Ca at 3.62 Å", "Ca": "6 Al at 3.25 Å, 12 Pt at 3.39 Å and 2 Ba at 3.62 Å", "Pt1": "6 Pt at 2.90 Å and 6 Ba at 3.32 Å [icosahedron]", "Pt2": "2 Al at 2.48 and 2.50 Å (82° apart), 5 Pt (2 at 2.78, 2 at 2.85 and 1 at 2.90 Å), 3 Ba (2 at 3.31 and 1 at 3.50 Å) and 2 Ca at 3.39 Å", "Al": "6 Pt (3 at 2.48 and 3 at 2.50 Å), 3 Ca at 3.25 Å and 3 Al at 3.25 Å"}, "lowest_mixture_of_other_formulas": [{"formula": "Ba2Pt3", "space_group": "Cmce", "share_of_atoms": 0.417, "formation_energy_eV_per_atom": -0.903, "structure_is_from": "OQMD"}, {"formula": "PtAl", "space_group": "P2_13", "share_of_atoms": 0.333, "formation_energy_eV_per_atom": -1.11, "structure_is_from": "the Materials Project"}, {"formula": "CaPt2", "space_group": "Fd-3m", "share_of_atoms": 0.25, "formation_energy_eV_per_atom": -1.024, "structure_is_from": "the Materials Project"}], "energy_above_that_mixture_meV_per_atom": 5}, "structure": {"cell": {"a": 5.635, "c": 25.797}, "sites": [["Ba", "6c", 0, 0, 0.1404], ["Ca", "3a", 0, 0, 0], ["Pt", "3b", 0, 0, 0.5], ["Pt", "18h", 0.1646, 0.8354, 0.4064], ["Al", "6c", 0, 0, 0.3321]], "relaxed_in": "r²SCAN", "before_relaxation": {"source": "a guess, made by putting other elements into another crystal's structure, and relaxing or resizing it with learned potentials", "space_group": "R-3m", "cell": {"a": 5.629, "c": 25.906}, "sites": [["Ba", "6c", 0, 0, 0.1409], ["Ca", "3a", 0, 0, 0], ["Pt", "3b", 0, 0, 0.5], ["Pt", "18h", 0.1651, 0.8349, 0.4065], ["Al", "6c", 0, 0, 0.3324]]}}, "notes_on_the_results": {"notes": ["The relaxed crystal is itself among the listed phases, one built by analogy with a form of Ba₂CaPt₇B₂.", "No lower state came from starting with parallel spins."]}, "run_times": {"relaxation_and_ground_state": ["The learned potential PET-MAD, first guess at the structure, which DFT may not use (12 atoms): 9 s on 4 vCPUs (Intel Xeon).", "Our DFT code, r²SCAN single point, 5 runs (12 atoms): from 15 s (49 k-points, spin-polarised) to 29 s (196 k-points, spin-polarised, light settings) on 4 vCPUs (AMD EPYC), summing to 1.8 min.", "Our DFT code, r²SCAN relaxation, 2 runs (12 atoms): 11 s (196 k-points, 5 steps) and 14 s (392 k-points, 3 steps) on 16 vCPUs.", "Our DFT code, r²SCAN single point with band energies (12 atoms, 196 k-points, bands at 98 k-points): 12 s on 16 vCPUs (AMD EPYC).", "Our DFT code, r²SCAN single point with density of states (12 atoms, 108 k-points, 864-point k-mesh for the density of states): 14 s on 16 vCPUs (AMD EPYC).", "Our DFT code, r²SCAN+SOC single point with density of states (12 atoms, 108 k-points, 864-point k-mesh for the density of states): 32 s on 16 vCPUs (AMD EPYC).", "Together these used 30 vCPU-minutes."]}}